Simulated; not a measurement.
{"formula": "Zr6Cu5Ga", "space_group": "Immm", "property": "plasma frequency and Fermi velocity", "method": {"name": "r²SCAN", "program": "The DFT code and BoltzTraP2 26.3.1", "known_error": "In our tests on 28 metals, its plasma frequencies missed the measured ones by 13% in the median and were mostly too high, most of all in the magnets Fe and FeSn, at 1.7 and 2.6 times the measured."}, "notes": ["BoltzTraP2 interpolated the bands from 1173 irreducible k-points. The sums over the Fermi surface are at 300 K, without spin–orbit coupling. The plasma frequency is Drude's, unscreened. All electrons are taken to have one mean free path λ, which isn't calculated. Correlations that make electrons heavier are left out.", "These are the figures of the magnetic order that is given, and can change much with that order."], "caution": "The crystal's structure or ground state is in some doubt; see the notes after the results.", "structure": {"cell": {"a": 4.628, "b": 6.576, "c": 13.893}, "sites": [["Zr", "4g", 0, 0.2445, 0], ["Zr", "8l", 0, 0.2528, 0.3304], ["Cu", "2b", 0, 0.5, 0.5], ["Cu", "4i", 0, 0, 0.1642], ["Cu", "4j", 0.5, 0, 0.3362], ["Ga", "2c", 0.5, 0.5, 0]], "relaxed_in": "r²SCAN", "starting_structure": "a calculated one from the Alexandria database"}, "values": {"plasma_frequency_eV": 2.55, "rms_fermi_velocity_1e5_m_per_s": 2.42, "resistivity_times_mean_free_path_1e-16_ohm_m2": 20.5, "lowest_plasma_frequency_eV": 2.43, "highest_plasma_frequency_eV": 2.7, "resistivity_times_mean_free_path_along_best_axis_1e-16_ohm_m2": 18.5, "resistivity_times_mean_free_path_along_worst_axis_1e-16_ohm_m2": 22.2, "spin_polarisation_of_current_percent": -32}, "ground_state": {"method": "r²SCAN", "program": "dft", "energy_above_hull_meV_per_atom": 75, "magnetic_order": "ferromagnetic"}, "notes_on_the_results": {"notes": ["The plasma frequency is 2.70 eV along b, 2.50 along a and 2.43 along c, with a root mean square of 2.55.", "The resistivity times λ is 18.5 × 10⁻¹⁶ Ω m² along b, 21.2 along a and 22.2 along c, with a harmonic mean of 20.5.", "The mean plasma frequency is 1.48 eV for the majority spin and 2.07 eV for the minority spin, which add in squares. In these sums the two spins have 0.17 and 0.58 states per eV and atom, with root-mean-square velocities of 2.97 and 2.23 × 10⁵ m/s. With one relaxation time, the current's spin polarisation is 32%, in favour of the minority spin.", "The remaining notes are on the crystal's structure and ground state.", "DFT often gives a metal weak moments that the real one lacks, so this one's may not be real."]}, "run_times": {"this_property": ["r²SCAN single point with band energies, 9 runs (12 atoms, 432 k-points, spin-polarised): from 19 s (bands at 66 k-points) to 2.0 min (bands at 320 k-points) on 16 vCPUs, summing to 8.7 min.", "BoltzTraP2, band interpolation and Boltzmann transport, 4 runs (12 atoms, 16 bands): from 4 s (66 irreducible k-points) to 10 s (1,173 irreducible k-points) on 4 vCPUs (AMD EPYC), summing to 25 s.", "Together these used 2.3 vCPU-hours."]}}